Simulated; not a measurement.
{"formula": "Ca2Au5Si2", "space_group": "P4/mmm", "property": "Bader charges", "method": {"name": "r²SCAN, with Bader's analysis of the density", "program": "our DFT code", "known_error": "In our tests on over 100 crystals, our DFT code's and VASP's mean charges of an element differed by 0.01 e in the median, and by about 0.3 e at most, in perchlorates, where our DFT code's match a calculation with all the electrons."}, "notes": ["Sites are numbered by element in the order of the structure's list, and are given only where an element's atoms differ by 0.05 e or more.", "A Bader charge is not an oxidation state: in a salt it's usually smaller, and in an alloy it also counts how the atoms share the space.", "Our own script averages the atoms' charges, and gives any maximum of the density on a bond between two like atoms of a non-metal or metalloid to those atoms.", "Electrons between the atoms, as in an electride, count as an atom's unless the density has a maximum there.", "The values leave out spin–orbit coupling."], "structure": {"cell": {"a": 4.437, "c": 8.843}, "sites": [["Ca", "1a", 0, 0, 0], ["Ca", "1b", 0, 0, 0.5], ["Au", "1c", 0.5, 0.5, 0], ["Au", "4i", 0, 0.5, 0.2372], ["Si", "2h", 0.5, 0.5, 0.3645]], "relaxed_in": "r²SCAN", "starting_structure": "a calculated one from the Alexandria database"}, "values": {"mean_charges_e": {"Ca": 1.46, "Au": -0.78, "Si": 0.49}, "charges_of_unlike_sites_e": {"Au1": -0.57, "Au2": -0.83}, "mean_basin_volumes_Å3": {"Ca": 12.8, "Au": 23.7, "Si": 15.0}}, "ground_state": {"method": "r²SCAN", "program": "our DFT code", "energy_above_hull_meV_per_atom": 55, "magnetic_order": "none"}, "run_times": {"this_property": ["Our DFT code, r²SCAN single point with Bader charges (9 atoms, 512 k-points): 25 s on 4 vCPUs (AMD EPYC)."]}}